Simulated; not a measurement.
{"formula": "C22H14O3", "space_group": "P-1", "property": "orbital make-up of the electronic states", "method": {"name": "r²SCAN+rVV10, with Löwdin's projections of the states", "program": "our DFT code", "known_error": "In our tests on 61 crystals, our DFT code and VASP agreed within 0.05 eV on a centre and 1 point on a share nine times in ten, but another choice of orbitals often changes a share by 10 to 60% of itself, and typically moves a centre by 0.1 eV, or by 0.3 for an early metal's d and 0.7 for a metal's p."}, "notes": ["Our DFT code projects the states on free atoms' orbitals, made orthogonal by Löwdin's method, and our own script averages over energy, so counts and shares are approximate.", "A shell's centre is the mean energy of the middle 80% of its filled states, over all its element's atoms, and its marks are the means around their 10% and 90% points. Its count includes its share of the bonds, so a formally empty shell has one too.", "What a shell has below the lowest energy that is counted, as in the 2s bands of N, O and F, is left out, so its count can be short.", "Energies are from the valence-band top, and states are counted down to −12 eV. A shell may have gaps between its marks, so its centre is a mean and needn't be a level. Weight in a distant band can pull a mark far out, and the centre too.", "The shares of the highest filled and the lowest empty state are means over any states that are degenerate with them. Those within 0.3 eV can differ, since a flatter band nearby can outweigh that state.", "The rest of the states lies in shells that aren't named, such as most elements' outer s, or in no orbital, as between the atoms.", "The remaining notes are on the crystal's structure and ground state.", "In a crystal of molecules, the gap in r²SCAN+rVV10 was typically 35 to 45% narrower than by G₀W₀ in our tests."], "structure": {"cell": {"a": 9.523, "b": 9.987, "c": 9.97, "alpha": 62, "beta": 78.69, "gamma": 65.74}, "sites": [["C", "2i", 0.0006, 0.1851, 0.3038], ["C", "2i", 0.0526, 0.4185, 0.2869], ["C", "2i", 0.0551, 0.0246, 0.3279], ["C", "2i", 0.1034, 0.4664, 0.7736], ["C", "2i", 0.0946, 0.2475, 0.3308], ["C", "2i", 0.1254, 0.3538, 0.9262], ["C", "2i", 0.134, 0.6484, 0.2353], ["C", "2i", 0.1613, 0.4706, 0.2944], ["C", "2i", 0.1854, 0.8892, 0.0276], ["C", "2i", 0.2064, 0.7241, 0.0879], ["C", "2i", 0.2045, 0.9215, 0.3819], ["C", "2i", 0.2305, 0.4728, 0.6767], ["C", "2i", 0.2435, 0.1405, 0.3862], ["C", "2i", 0.2471, 0.9636, 0.8869], ["C", "2i", 0.2737, 0.25, 0.9813], ["C", "2i", 0.2909, 0.6352, 0.0049], ["C", "2i", 0.2993, 0.9779, 0.413], ["C", "2i", 0.3087, 0.3576, 0.3649], ["C", "2i", 0.3321, 0.8736, 0.8059], ["C", "2i", 0.354, 0.7094, 0.8648], ["C", "2i", 0.3782, 0.368, 0.7319], ["C", "2i", 0.4, 0.2572, 0.8845], ["H", "2i", -0.0176, 0.9771, 0.3066], ["H", "2i", 0.027, 0.3485, 1.0017], ["H", "2i", 0.1149, 0.7344, 0.7386], ["H", "2i", 0.1198, 0.9574, 0.0921], ["H", "2i", 0.2124, 0.5582, 0.5577], ["H", "2i", 0.2291, 0.0916, 0.8398], ["H", "2i", 0.2471, 0.7957, 0.3997], ["H", "2i", 0.2901, 0.162, 0.0997], ["H", "2i", 0.3062, 0.5081, 0.0484], ["H", "2i", 0.3807, 0.9319, 0.6962], ["H", "2i", 0.4177, 0.6403, 0.8004], ["H", "2i", 0.4153, 0.8986, 0.4551], ["H", "2i", 0.4756, 0.3743, 0.6553], ["H", "2i", 0.5153, 0.1759, 0.9278], ["O", "2i", 0.0533, 0.7239, 0.3071], ["O", "2i", 0.3421, 0.1942, 0.4114], ["O", "2i", 0.4049, 0.3944, 0.3888]], "relaxed_in": "r²SCAN+rVV10", "starting_structure": "a measured one from the Crystallography Open Database"}, "values": {"filled_shells": {"C 2p": {"electrons_per_atom": 2.8, "centre_eV": -4.52, "lower_mark_eV": -9.5, "upper_mark_eV": -0.7}, "H 1s": {"electrons_per_atom": 0.7, "centre_eV": -5.36, "lower_mark_eV": -9.5, "upper_mark_eV": -2.7}, "O 2p": {"electrons_per_atom": 4.5, "centre_eV": -3.8, "lower_mark_eV": -8.0, "upper_mark_eV": -0.5}}, "shares_within_0.3_eV_of_the_valence_band_top_percent": {"C 2p": 67, "O 2p": 31, "the rest": 2}, "shares_within_0.3_eV_of_the_conduction_band_bottom_percent": {"C 2p": 79, "O 2p": 17, "the rest": 4}, "shares_of_the_highest_filled_state_percent": {"C 2p": 64, "O 2p": 34, "the rest": 2}, "shares_of_the_lowest_empty_state_percent": {"C 2p": 80, "O 2p": 16, "the rest": 4}}, "ground_state": {"method": "r²SCAN+rVV10", "program": "our DFT code", "energy_above_hull_meV_per_atom": 217, "magnetic_order": "none"}, "notes_on_the_results": {"notes": ["The remaining notes are on the crystal's structure and ground state.", "Its volume ends 6% smaller than in the measured structure from which it began. The calculation leaves out thermal and zero-point expansion."]}, "run_times": {"this_property": ["Our DFT code, r²SCAN+rVV10 single point with density of states (78 atoms, 3×3×3 k-mesh, 7×7×7 k-mesh for the density of states): 8.8 min on 16 vCPUs (Intel Xeon)."]}}